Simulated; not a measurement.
{"formula": "Al(IO3)3", "space_group": "P6_3", "property": "band gap under pressure", "method": {"name": "r²SCAN, from cells of slightly less and more volume with the shape and atoms relaxed, at 0 K", "program": "dft", "known_error": "In our tests of r²SCAN on nine mostly stiff crystals without moments, the gap's dE/d ln V was on average 1.0 eV from the measured one and its dE/dP 7 meV per GPa, though a soft crystal's error per GPa can be many times that."}, "notes": ["The slopes leave out spin–orbit coupling, which can change them.", "The remaining notes are on the crystal's structure and ground state.", "The gap in r²SCAN is typically 20 to 30% too narrow, by our tests."], "structure": {"cell": {"a": 9.018, "c": 5.25}, "sites": [["Al", "2b", "1/3", "2/3", 0], ["I", "6c", 0.0226, 0.3355, 0.6416], ["O", "6c", 0.0423, 0.2161, 0.8982], ["O", "6c", 0.132, 0.5498, 0.7941], ["O", "6c", 0.1935, 0.7103, 0.2218]], "relaxed_in": "r²SCAN", "starting_structure": "a calculated one from the Materials Project"}, "values": {"gap_slope_with_pressure_meV_per_GPa": -37.1, "gap_slope_with_log_volume_eV": 1.37, "least_direct_gap_slope_with_log_volume_eV": 1.35, "hydrostatic_bulk_modulus_GPa": 36.9}, "ground_state": {"method": "r²SCAN", "program": "dft", "energy_above_hull_meV_per_atom": 0, "band_gap_eV": 4.0, "band_gap_with_spin_orbit_eV": 3.91, "magnetic_order": "none"}, "notes_on_the_results": {"notes": ["With 2% less and more volume (steps of 0.02 in ln V), and the shape and atoms relaxed, the pressure changes by +0.78 and −0.70 GPa, which is a bulk modulus of 36.9 GPa. Each 1% of volume changes a by 0.11% and c by 0.77%.", "The r²SCAN gap changes by −26 meV when squeezed and by +29 meV when stretched, so dE/d ln V is 1.37 eV and dE/dP is −37.1 meV per GPa.", "The least direct gap changes by −26 meV when squeezed and by +28 meV when stretched, so its dE/d ln V is 1.35 eV and its dE/dP is −36.6 meV per GPa.", "The remaining notes are on the crystal's structure and ground state.", "An estimate puts this formula's other structure higher. It rests on a stored DFT result in the DFT code's r²SCAN+rVV10, shifted by a fit to the scale of the DFT code's r²SCAN. Only the shift depends on a structure that a learned potential relaxed."]}, "run_times": {"this_property": ["r²SCAN relaxation in a fixed cell, 5 runs (26 atoms, 112 k-points): from 15 s (2 steps) to 33 s (6 steps) on 16 vCPUs (AMD EPYC), summing to 1.9 min.", "r²SCAN single point with band energies, 3 runs (26 atoms, 45 k-points): from 13 s (bands at 31 k-points) to 17 s (bands at 30 k-points) on 16 vCPUs (AMD EPYC), summing to 44 s.", "Together these used 43 vCPU-minutes."]}}